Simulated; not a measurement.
{"formula": "NbF5", "space_group": "C2/m", "property": "relaxed structure and ground state", "method": {"name": "PBEsol", "program": "dft", "in_general": "The crystal is relaxed with density functional theory in a plane-wave PAW code, using PBEsol, a GGA functional, with spin. DFT starts from a learned potential's guess (PET-MAD or PET-OMat) where that lies near the starting structure, and from the starting structure too where the guess goes far. A few collinear magnetic orders are tried wherever a moment survives, and the relaxation keeps the starting symmetry unless such an order lowers it. All this is at 0 K, for perfectly ordered crystals, without zero-point energy, spin–orbit coupling, a Hubbard U or long-range dispersion forces."}, "caution": "Some of these results are doubtful; see the notes after them.", "structure": {"cell": {"a": 10.308, "b": 15.002, "c": 5.801, "beta": 92.13}, "sites": [["Nb", "4g", 0, 0.1954, 0], ["Nb", "4i", 0.25, 0, 0.7759], ["F", "4i", 0.1402, 0, 0.5168], ["F", "4i", 0.3035, 0, 0.0858], ["F", "8j", 0.0882, 0.1738, 0.279], ["F", "8j", 0.1156, 0.2764, 0.8893], ["F", "8j", 0.118, 0.0932, 0.8893], ["F", "8j", 0.1445, 0.4085, 0.3111]], "relaxed_in": "PBEsol", "starting_structure": "a calculated one from the Materials Project", "before_relaxation": {"space_group": "C2/m", "cell": {"a": 9.51, "b": 14.378, "c": 4.941, "beta": 98.57}, "sites": [["Nb", "4g", 0, 0.2051, 0], ["Nb", "4i", 0.2626, 0, 0.7419], ["F", "4i", 0.1276, 0, 0.4227], ["F", "4i", 0.3468, 0, 0.1153], ["F", "8j", 0.1129, 0.1861, 0.3434], ["F", "8j", 0.122, 0.2904, 0.873], ["F", "8j", 0.1235, 0.0963, 0.8799], ["F", "8j", 0.1273, 0.4021, 0.3538]]}}, "values": {"volume_Å3_per_atom": 18.67, "density_g_per_cm3": 2.78, "formation_energy_eV_per_atom": -3.108, "band_gap_eV": 5.05, "least_direct_gap_eV": 5.06, "magnetic_order": "none"}, "notes_on_the_results": {"notes": ["Relaxed NbF₅: space group C2/m, 24 atoms in the primitive cell, 18.67 Å³ per atom, 2.78 g/cm³", "Neighbours: Nb1 and Nb2 have 6 F at 1.83 to 2.08 Å [NbF₆ octahedron, uneven bonds, angles 82 to 97°]. F1, F2, F3, F4 and F6 have 1 Nb at 1.83 to 1.86 Å. F5 has 2 Nb at 2.07 and 2.08 Å (175° apart).", "The strongest bonds, judged by their lengths, form separate Nb₄F₂₀ groups, and the shortest contact between those is F–F at 2.89 Å.", "DFT ends in this structure from a learned potential's guess, which lay near the starting structure.", "Formation energy: −3.108 eV per atom, from bcc Nb (space group Im-3m) and F₂ molecules.", "Magnetism: no moments survive from a start with parallel spins.", "Band gap (PBEsol): 5.05 eV, indirect, from the zone-boundary point k = (0, 1, 0.5) to the zone-boundary point k = (0, 1, 0). The least direct gap is 5.06 eV, at a point near k = (0.67, 0, −0.47). Here k is in the reciprocal axes of the conventional cell."], "on_the_method": {"caveats": ["Its layers, chains or molecules are all but unbound in this functional, so its volume probably depends on where the relaxation stopped."]}}, "run_times": {"this_calculation": ["PBEsol single point (24 atoms, 36 k-points, spin-polarised): 26 s on 4 vCPUs (AMD EPYC).", "PBEsol relaxation, 3 runs (24 atoms): from 6 s (24 k-points, 2 steps) to 23 s (36 k-points, 14 steps) on 16 vCPUs, summing to 35 s.", "PBEsol single point with band energies, 2 runs (24 atoms, 24 k-points): 10 s (bands at 55 k-points) and 11 s (bands at 67 k-points) on 16 vCPUs.", "Together these used 17 vCPU-minutes."]}}